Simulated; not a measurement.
{"formula": "Ca(PF6)2", "space_group": "P-4m2", "property": "infrared spectrum", "method": {"name": "r²SCAN+rVV10, from the harmonic vibrations at Γ and the Born charges, with the response to a field in r²SCAN", "program": "dft", "known_error": "In our tests of r²SCAN on 200 measured infrared and Raman lines of 41 crystals, half of the frequencies were within 1.6% and nine in ten within 7%, soft ones worst, but no intensity was compared with a measurement."}, "notes": ["By symmetry, the optical modes are 6A1 + 3B1, seen in Raman spectra alone; 6B2 + 12E, seen in both Raman and infrared spectra; and 3A2, seen in neither.", "Only a few kinds of bond are examined in naming a mode's motion, so it may also stretch others.", "The lines are at their harmonic, transverse frequencies, and a negative one is imaginary. Stability away from Γ wasn't calculated. Intensities are areas, averaged over directions and for a mole of the formula as it's written. A relative one has the largest as 100, and is null where symmetry forbids the line. Brackets give the direction of the field that is absorbed. Only the main shares of the kinetic energy are given.", "The remaining notes are on the crystal's structure and ground state.", "The gap of a halide in r²SCAN+rVV10 is typically 25 to 35% too narrow, by our tests."], "caution": "Some of these results are doubtful; see the notes after them.", "structure": {"cell": {"a": 5.118, "c": 7.268}, "sites": [["Ca", "1a", 0, 0, 0], ["P", "2g", 0, 0.5, 0.2537], ["F", "2g", 0, 0.5, 0.0209], ["F", "2g", 0, 0.5, 0.4674], ["F", "8l", 0.2203, 0.2743, 0.2398]], "relaxed_in": "r²SCAN+rVV10", "starting_structure": "a calculated one, made by putting other elements into a structure from the Materials Project or the Crystallography Open Database and relaxing it with the learned potential PET-OMat"}, "values": {"infrared_active_lines": 18, "strongest_line_cm-1": null, "as_calculated_for_the_unstable_structure": {"strongest_line_cm-1": 818, "its_intensity_km_per_mol": 1759, "total_intensity_km_per_mol": 4443, "highest_polar_longitudinal_frequency_cm-1": 978, "lines": [{"frequency_cm-1": -56, "symmetry": "E (⊥ c)", "relative_intensity": 0, "raman_active": true, "kinetic_energy": "F 98%", "motion": "turns PF₆ groups"}, {"frequency_cm-1": -21, "symmetry": "A2", "relative_intensity": null, "raman_active": false, "kinetic_energy": "F 100%", "motion": "turns PF₆ groups"}, {"frequency_cm-1": 17, "symmetry": "B1", "relative_intensity": null, "raman_active": true, "kinetic_energy": "F 100%", "motion": "turns PF₆ groups"}, {"frequency_cm-1": 75, "symmetry": "E (⊥ c)", "relative_intensity": 0, "raman_active": true, "kinetic_energy": "F 72%, P 21%", "motion": "shifts PF₆ groups"}, {"frequency_cm-1": 101, "symmetry": "E (⊥ c)", "relative_intensity": 0, "raman_active": true, "kinetic_energy": "F 98%", "motion": "turns PF₆ groups"}, {"frequency_cm-1": 123, "symmetry": "A1", "relative_intensity": null, "raman_active": true, "kinetic_energy": "F 75%, P 25%", "motion": "shifts PF₆ groups"}, {"frequency_cm-1": 156, "symmetry": "E (⊥ c)", "relative_intensity": 20, "raman_active": true, "kinetic_energy": "Ca 77%, F 21%"}, {"frequency_cm-1": 211, "symmetry": "B2 (∥ c)", "relative_intensity": 7, "raman_active": true, "kinetic_energy": "Ca 87%"}, {"frequency_cm-1": 294, "symmetry": "E (⊥ c)", "relative_intensity": 0, "raman_active": true, "kinetic_energy": "F 100%", "motion": "bends PF₆ groups"}, {"frequency_cm-1": 310, "symmetry": "A2", "relative_intensity": null, "raman_active": false, "kinetic_energy": "F 100%", "motion": "bends PF₆ groups"}, {"frequency_cm-1": 314, "symmetry": "B1", "relative_intensity": null, "raman_active": true, "kinetic_energy": "F 100%", "motion": "bends PF₆ groups"}, {"frequency_cm-1": 326, "symmetry": "E (⊥ c)", "relative_intensity": 0, "raman_active": true, "kinetic_energy": "F 100%", "motion": "bends PF₆ groups"}, {"frequency_cm-1": 461, "symmetry": "E (⊥ c)", "relative_intensity": 0, "raman_active": true, "kinetic_energy": "F 100%", "motion": "bends PF₆ groups"}, {"frequency_cm-1": 474, "symmetry": "A1", "relative_intensity": null, "raman_active": true, "kinetic_energy": "F 98%", "motion": "bends PF₆ groups"}, {"frequency_cm-1": 475, "symmetry": "B2 (∥ c)", "relative_intensity": 0, "raman_active": true, "kinetic_energy": "F 99%", "motion": "bends PF₆ groups"}, {"frequency_cm-1": 476, "symmetry": "E (⊥ c)", "relative_intensity": 0, "raman_active": true, "kinetic_energy": "F 100%", "motion": "bends PF₆ groups"}, {"frequency_cm-1": 519, "symmetry": "A1", "relative_intensity": null, "raman_active": true, "kinetic_energy": "F 99%", "motion": "stretches P–F antisymmetrically"}, {"frequency_cm-1": 538, "symmetry": "E (⊥ c)", "relative_intensity": 9, "raman_active": true, "kinetic_energy": "F 82%, P 18%", "motion": "bends PF₆ groups"}, {"frequency_cm-1": 549, "symmetry": "B2 (∥ c)", "relative_intensity": 18, "raman_active": true, "kinetic_energy": "F 73%, P 27%", "motion": "bends PF₆ groups"}, {"frequency_cm-1": 562, "symmetry": "A1", "relative_intensity": null, "raman_active": true, "kinetic_energy": "F 82%, P 18%", "motion": "bends PF₆ groups"}, {"frequency_cm-1": 562, "symmetry": "A2", "relative_intensity": null, "raman_active": false, "kinetic_energy": "F 100%", "motion": "stretches P–F antisymmetrically"}, {"frequency_cm-1": 563, "symmetry": "B1", "relative_intensity": null, "raman_active": true, "kinetic_energy": "F 100%", "motion": "stretches P–F antisymmetrically"}, {"frequency_cm-1": 564, "symmetry": "B2 (∥ c)", "relative_intensity": 4, "raman_active": true, "kinetic_energy": "F 98%", "motion": "stretches P–F antisymmetrically"}, {"frequency_cm-1": 565, "symmetry": "E (⊥ c)", "relative_intensity": 12, "raman_active": true, "kinetic_energy": "F 78%, P 22%", "motion": "bends PF₆ groups"}, {"frequency_cm-1": 718, "symmetry": "B2 (∥ c)", "relative_intensity": 4, "raman_active": true, "kinetic_energy": "F 97%", "motion": "stretches P–F"}, {"frequency_cm-1": 728, "symmetry": "A1", "relative_intensity": null, "raman_active": true, "kinetic_energy": "F 97%", "motion": "stretches P–F symmetrically"}, {"frequency_cm-1": 818, "symmetry": "E (⊥ c)", "relative_intensity": 100, "raman_active": true, "kinetic_energy": "P 57%, F 43%", "motion": "stretches P–F antisymmetrically"}, {"frequency_cm-1": 837, "symmetry": "E (⊥ c)", "relative_intensity": 27, "raman_active": true, "kinetic_energy": "P 59%, F 40%", "motion": "stretches P–F antisymmetrically"}, {"frequency_cm-1": 901, "symmetry": "B2 (∥ c)", "relative_intensity": 50, "raman_active": true, "kinetic_energy": "F 54%, P 46%", "motion": "stretches P–F antisymmetrically"}, {"frequency_cm-1": 932, "symmetry": "A1", "relative_intensity": null, "raman_active": true, "kinetic_energy": "P 52%, F 48%", "motion": "stretches P–F antisymmetrically"}]}}, "ground_state": {"method": "r²SCAN+rVV10", "program": "dft", "energy_above_hull_meV_per_atom": 21, "magnetic_order": "none"}, "notes_on_the_results": {"notes": ["No line or strength counts as a value, since the structure is unstable.", "The Born charges, as means over directions and each element's atoms, are 2.33 for Ca, 3.75 for P and −0.82 for F. A line's dipole needn't follow from the mean Born charges, since their principal values run from −1.21 to −0.50 for F.", "An imaginary frequency means that in r²SCAN+rVV10 the crystal would distort along that vibration. Moving the atoms along the vibration at 56i cm⁻¹ would lower the space group to Pm or C2, or further, depending on how its components are combined."]}, "run_times": {"this_property": ["r²SCAN+rVV10 finite-difference Γ-point phonons with their ground state (15 atoms, 64 k-points): 36 s on 16 vCPUs (AMD EPYC).", "r²SCAN DFPT permittivity and Born charges with their ground state (15 atoms, 64 k-points, further k-points of its own for the field's response): 10 s on 16 vCPUs (AMD EPYC).", "Together these used 12 vCPU-minutes."]}}